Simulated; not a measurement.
{"formula": "CaSi", "space_group": "Pnma", "property": "orbital make-up of the electronic states", "method": {"name": "r²SCAN, with Löwdin's projections of the states", "program": "our DFT code", "known_error": "In our tests on 61 crystals, our DFT code and VASP agreed within 0.05 eV on a centre and 1 point on a share nine times in ten, but another choice of orbitals often changes a share by 10 to 60% of itself, and typically moves a centre by 0.1 eV, or by 0.3 for an early metal's d and 0.7 for a metal's p."}, "notes": ["Our DFT code projects the states on free atoms' orbitals, made orthogonal by Löwdin's method, and our own script averages over energy, so counts and shares are approximate.", "A shell's centre is the mean energy of the middle 80% of its filled states, over all its element's atoms, and its marks are the means around their 10% and 90% points. Its count includes its share of the bonds, so a formally empty shell has one too.", "Energies are from the Fermi level, and states are counted down to −17 eV. A shell may have gaps between its marks, so its centre is a mean and needn't be a level. Weight in a distant band can pull a mark far out, and the centre too.", "Densities of states are of both spins, and are converged to about 5%, except beside narrow peaks and in dips. Those at the Fermi level are averaged over about 0.1 eV, so beside a steep edge they take in its tail.", "The rest of the states lies in shells that aren't named, such as most elements' outer s, or in no orbital, as between the atoms. Most metals' empty p shells aren't projected on, so their neighbours' counts and shares take in part of that weight.", "The empty d shell of Ca is projected on for the shares, and not for the counts.", "The d shell of Ca is wide enough to take in part of the neighbours' states, so its weight at the Fermi level can be too high."], "values": {"filled_shells": {"Si 3p": {"electrons_per_atom": 3.6, "centre_eV": -2.88, "lower_mark_eV": -6.4, "upper_mark_eV": -1.1}}, "states_at_the_fermi_level_per_eV_per_atom": 0.33, "mean_states_per_eV_per_atom_in_ranges_from_the_fermi_level": {"−1.5 to 0 eV": 0.3, "−0.3 to 0 eV": 0.19, "0 to 0.3 eV": 0.53, "0 to 1.5 eV": 0.54}, "shares_at_the_fermi_level_percent": {"Ca 3d": 56, "Si 3p": 26, "the rest": 18}, "states_at_the_fermi_level_per_eV_per_atom_of_its_element": {"Ca 3d": 0.37, "Si 3p": 0.17}}, "structure": {"cell": {"a": 8.4, "b": 3.899, "c": 5.786}, "sites": [["Ca", "4c", 0.1801, 0.25, 0.1115], ["Si", "4c", 0.0372, 0.25, 0.6127]], "relaxed_in": "r²SCAN", "starting_structure": "a calculated one from the Alexandria database"}, "ground_state": {"method": "r²SCAN", "program": "our DFT code", "energy_above_hull_meV_per_atom": 10, "magnetic_order": "none"}, "notes_on_the_results": {"notes": ["Within 1.5 eV of the Fermi level the density of states, per eV and atom and averaged over about 0.1 eV, is highest (0.64) at +0.30 eV. Within 1.5 eV of the Fermi level it is lowest (0.16) at −0.25 eV.", "The remaining notes are on the crystal's structure and ground state.", "The crystal lies 10 meV per atom above another structure of this formula, a measured one (COD 1537395) in space group Cmcm."]}, "run_times": {"this_property": ["Our DFT code, r²SCAN single point with density of states, 2 runs (8 atoms, 270 k-points, 1,632-point k-mesh for the density of states): 15 to 16 s each on 16 vCPUs (AMD EPYC).", "Of these, the runs added for the analysis of the shells (methods run: r²SCAN) used 4.3 vCPU-minutes.", "Of these, the runs added for the analysis of the Fermi level (methods run: r²SCAN) used 4.0 vCPU-minutes.", "A calculation may also rest on runs that weren't added for it."]}}